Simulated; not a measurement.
{"formula": "Sc2MoRu3", "space_group": "Cmmm", "property": "Mössbauer parameters", "of": {"nucleus": "99Ru"}, "method": {"name": "r²SCAN", "program": "dft", "known_error": "In our tests its isomer shifts missed 11 measured ones by 0.06 mm/s on average, of a range of 1.9."}, "notes": ["The parameters are for atoms at rest. Velocities are for the γ ray of 89.4 keV. The coupling is eQVzz, for the excited level's tabulated quadrupole moment Q of +231 mb (Stone, IAEA, INDC(NDS)-0833, 2021). A site's number counts its element's sites in the structure's order.", "The isomer shift is against Ru metal, from the density at the nucleus by a straight line that is fitted to the measured shifts of 11 sites. Four of those are complex ions, which we calculated in salts of our own choice. We haven't compared this nucleus's calculated couplings with measured ones."], "values": {"sites": {"Ru1": {"isomer_shift_mm_per_s": -0.05, "quadrupole_coupling_mm_per_s": -0.26, "Vzz_1e21_V_per_m2": -3.35, "asymmetry": 0.01, "Vzz_axis": "along a"}, "Ru2": {"isomer_shift_mm_per_s": -0.04, "quadrupole_coupling_mm_per_s": -0.11, "Vzz_1e21_V_per_m2": -1.45, "asymmetry": 0.03, "Vzz_axis": "along c"}}, "mean_isomer_shift_mm_per_s": -0.04}, "structure": {"cell": {"a": 4.497, "b": 13.391, "c": 3.136}, "sites": [["Sc", "4i", 0, 0.333, 0], ["Mo", "2a", 0, 0, 0], ["Ru", "2c", 0.5, 0, 0.5], ["Ru", "4j", 0, 0.1574, 0.5]], "relaxed_in": "r²SCAN", "starting_structure": "a calculated one from the Alexandria database"}, "ground_state": {"method": "r²SCAN", "program": "dft", "energy_above_hull_meV_per_atom": 22, "magnetic_order": "none"}, "notes_on_the_results": {"notes": ["At Ru2, a coarser mesh of k-points changes the quadrupole coupling by 0.02 mm/s.", "By Löwdin's projections, Ru1's d orbitals hold 7.36 electrons, and dxy + dx²−y² − (dxz + dyz)/2 − dz² is +0.18, with z along the axis of Vzz; Ru2's d orbitals hold 7.45 electrons, and dxy + dx²−y² − (dxz + dyz)/2 − dz² is 0.00, with z along the axis of Vzz. These counts move charge from anions to cations, so they compare only between sites with like neighbours, and to about 0.03 electron. A positive imbalance makes Vzz more positive, but uneven p orbitals, which aren't counted, often outweigh it."]}, "run_times": {"this_property": ["r²SCAN single point with electric field gradients (6 atoms, 3,888 k-points): 18 s on 16 vCPUs (AMD EPYC).", "r²SCAN single point with electric field gradients (6 atoms, 1,920 k-points): 28 s on 4 vCPUs (AMD EPYC).", "r²SCAN single point (6 atoms, 936 k-points): 23 s on 4 vCPUs (AMD EPYC).", "Together these used 8.2 vCPU-minutes."]}}